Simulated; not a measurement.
{"formula": "LiScVF6", "space_group": "P4_2nm", "property": "effective masses", "method": {"name": "r²SCAN+U without spin–orbit coupling or phonons, as the bare bands' conductivity masses, averaged over each edge's carriers at 300 K", "program": "The DFT code and BoltzTraP2 26.3.1"}, "notes": ["A carrier's mass is the harmonic mean over directions.", "The distance to the next band is the least at one k-point, among the states within 0.1 eV of the edge.", "A density-of-states mass is that of one band with both spins which would hold as many carriers.", "The moments are held in their order, which a real crystal may have lost at 300 K. Another order, even of nearly the same energy, can halve or double a heavy mass.", "Values are capped at 50 mₑ. A heavier mass is only rough, and the interpolation's noise can make it far too light.", "These masses can depend strongly on the U, and with the same U two codes differed by a quarter in one of our tests. Real carriers in such a crystal may hop as small polarons, which are left out.", "The remaining notes are on the crystal's structure and ground state.", "In our tests on five chlorides and bromides, the gap in r²SCAN with a U was up to 1.5 eV too narrow. We have tested no fluoride, whose gap may be several eV too narrow.", "r²SCAN+U can choose the wrong magnetic order, or give one to a crystal that really has none."], "caution": "Some of these results are doubtful; see the notes after them.", "structure": {"cell": {"a": 4.771, "c": 9.406}, "sites": [["Li", "2a", 0, 0, 0], ["Sc", "2a", 0, 0, 0.3343], ["V", "2a", 0, 0, 0.6684], ["F", "4c", 0.1934, 0.1934, 0.1706], ["F", "4c", 0.1985, 0.1985, 0.4963], ["F", "4c", 0.2001, 0.2001, 0.8364]], "relaxed_in": "r²SCAN+U (U = 1 eV on V)", "starting_structure": "a calculated one from the Alexandria database"}, "values": {"electron_mass_mₑ": 14, "electron_masses_by_direction_mₑ": {"in the ab plane": 11, "along c": 28}, "electron_density_of_states_mass_mₑ": 6.9, "effective_density_of_conduction_states_at_300_K_per_cm3": 4.6e+20, "conduction_bottom_at": "Γ", "distance_to_the_next_conduction_band_of_its_spin_eV": 0.0, "distance_to_the_conduction_bottom_of_the_other_spin_eV": 0.04, "hole_mass_mₑ": 48, "hole_masses_by_direction_mₑ": {"in the ab plane": "over 50", "along c": 40}, "hole_density_of_states_mass_mₑ": 13, "effective_density_of_valence_states_at_300_K_per_cm3": 1.2e+21, "valence_top_at": "Γ", "distance_to_the_next_valence_band_of_its_spin_eV": 0.0, "distance_to_the_valence_top_of_the_other_spin_eV": "over 3"}, "ground_state": {"method": "r²SCAN+U", "program": "dft", "energy_above_hull_meV_per_atom": 10, "magnetic_order": "ferromagnetic", "kind_of_order_is_decided_in_this_method": false}, "notes_on_the_results": {"notes": ["Holes, whose edge lies at Γ: 53 mₑ in the ab plane and 39.9 along c, with a harmonic mean of 48.0. Their density-of-states mass, that of one band with both spins which would hold as many carriers as all their valleys do, is 13.4 mₑ. At the edge's own wavevector, the next band of its spin lies 0.09 eV lower. Among the states within 0.1 eV of the edge, that vertical distance falls to zero. The other spin's edge lies about 4.97 eV lower.", "The remaining notes are on the crystal's structure and ground state.", "The crystal lies 10 meV per atom above another structure of this formula, one built by analogy with a form of LiMnVF₆, in space group P321.", "The magnetic order is undecided, since the lowest states are too close to rank with confidence.", "The gap depends on the order: in r²SCAN+U and on the same k-points, another state, with opposed spins and no net moment, has a gap that is 0.06 eV wider."], "on_the_method": {"known_error": "We have no test on magnets or on bands as narrow as its electrons' and holes', whose masses depend strongly on the functional and the U, and whose real carriers often hop as small polarons."}}, "run_times": {"this_property": ["r²SCAN+U single point with band energies, 4 runs (18 atoms, 192 k-points, spin-polarised): from 13 s (bands at 81 k-points) to 37 s (bands at 320 k-points) on 16 vCPUs, summing to 1.9 min.", "BoltzTraP2, band interpolation and Boltzmann transport (18 atoms, 18 bands, 89 irreducible k-points): 9 s on 4 vCPUs (Intel Xeon).", "Together these used 30 vCPU-minutes."]}}